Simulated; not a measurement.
{"formula": "CaReO4Cl·2H2O", "space_group": "Cmcm", "property": "electric field gradients and quadrupole couplings", "method": {"name": "r²SCAN", "program": "dft", "known_error": "In our tests on 74 crystals, 83 quadrupole couplings of various elements lay typically 10% from the measured ones, and within 25% four times in five, though small ones can be far off."}, "notes": ["The gradients are for atoms at rest. Vzz is the tensor's principal value of largest size. A coupling is the size of eQVzz/h, for the isotope's tabulated quadrupole moment Q (Stone, IAEA, INDC(NDS)-0833, 2021). A site's number counts its element's sites in the structure's order. The gradients are calculated with harder PAW data than usual, which can change the gradients at elements other than Re by about a tenth.", "Spin–orbit coupling is left out, which can move the gradients at and beside Re. In our tests it moved some heavy elements' by next to nothing, and Bi's in Bi₂Se₃ by over half.", "Our tests had no ²H. Where water or a CH₃, NH₃ or NH₄ group turns, a measured coupling is an average, and can be far smaller.", "The remaining notes are on the crystal's structure and ground state.", "The gap in r²SCAN is typically 20 to 30% too narrow, by our tests."], "caution": "Some of these results are doubtful; see the notes after them.", "structure": {"cell": {"a": 7.033, "b": 14.19, "c": 6.653}, "sites": [["Ca", "4c", 0, 0.091, 0.25], ["Re", "4c", 0, 0.742, 0.25], ["O", "8e", 0.2024, 0, 0], ["O", "8f", 0, 0.1853, 0.5424], ["O", "8g", 0.1989, 0.6711, 0.25], ["H", "16h", 0.2101, 0.4556, 0.0658], ["Cl", "4c", 0, 0.3848, 0.25]], "relaxed_in": "r²SCAN", "starting_structure": "a measured one from the Crystallography Open Database"}, "values": {"sites": {"Ca": {"Vzz_1e21_V_per_m2": 1.91, "asymmetry": 0.43, "isotope": "43Ca", "quadrupole_coupling_size_MHz": 1.88, "highest_NQR_line_MHz": 0.395}, "Re": {"Vzz_1e21_V_per_m2": 5.61, "asymmetry": 0.86, "Vzz_axis": "along c", "isotope": "187Re", "quadrupole_coupling_size_MHz": 263, "highest_NQR_line_MHz": 71.2}, "O1": {"Vzz_1e21_V_per_m2": -12.6, "asymmetry": 0.82, "isotope": "17O", "quadrupole_coupling_size_MHz": 7.81, "highest_NQR_line_MHz": 2.13}, "O2": {"Vzz_1e21_V_per_m2": 3.27, "asymmetry": 0.08, "isotope": "17O", "quadrupole_coupling_size_MHz": 2.02, "highest_NQR_line_MHz": 0.607}, "O3": {"Vzz_1e21_V_per_m2": 3.15, "asymmetry": 0.16, "isotope": "17O", "quadrupole_coupling_size_MHz": 1.95, "highest_NQR_line_MHz": 0.582}, "H": {"Vzz_1e21_V_per_m2": 3.35, "asymmetry": 0.12, "isotope": "2H", "quadrupole_coupling_size_MHz": 0.232, "highest_NQR_line_MHz": 0.181}, "Cl": {"Vzz_1e21_V_per_m2": -3.27, "asymmetry": 0.57, "isotope": "35Cl", "quadrupole_coupling_size_MHz": 6.45, "highest_NQR_line_MHz": 3.4}}}, "ground_state": {"method": "r²SCAN", "program": "dft", "energy_above_hull_meV_per_atom": 0, "magnetic_order": "none"}, "notes_on_the_results": {"notes": ["By Löwdin's projections, Re's d orbitals hold 4.56 electrons, and dxy + dx²−y² − (dxz + dyz)/2 − dz² is +0.01, with z along the axis of Vzz. These counts move charge from anions to cations, so they compare only between sites with like neighbours, and to about 0.03 electron. A positive imbalance makes Vzz more positive, but uneven p orbitals, which aren't counted, often outweigh it.", "Where the asymmetry is near 1, Vzz's sign and axis say little."]}, "run_times": {"this_property": ["r²SCAN single point with electric field gradients (26 atoms, 128 k-points, 800 eV cutoff): 23 s on 16 vCPUs (AMD EPYC).", "r²SCAN single point (26 atoms, 128 k-points): 11 s on 16 vCPUs (AMD EPYC).", "Together these used 9.1 vCPU-minutes."]}}